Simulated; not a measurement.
{"formula": "C18H12CuN2O2", "space_group": "P2_1/c", "property": "relaxed structure and formation energy", "method": {"name": "r²SCAN+rVV10", "program": "dft", "known_error": "On molecular and organic crystals with hydrogen in our tests, none with a Hubbard U, it put 14 formation energies 0.1 eV per atom below their measured enthalpies, and made volumes 5% too small, on average. Its competing phases and elements may have used any of our builds. Put on one zero, their energies agreed within 0.13 meV per atom in nine of ten, but about one magnetic run in fifty ended in another state."}, "notes": ["The hull is built from a list of measured and predicted phases of these elements, in the same method. Most of those were relaxed by a learned potential and then loosely by DFT, which in a few left the potential's cell as it was.", "In our tests the cohesive energies of 22 transition metals missed by 0.4 eV per atom on average, and a compound carries its elements' errors in proportion.", "The formation energy leaves out zero-point energy, which matters with so much hydrogen.", "The cohesive energy is relative to free atoms, and not to free molecules.", "An organic compound can lie far above the hull and still keep, since its bonds change only over high barriers.", "The groups are judged by their atoms' distances, and leave out bonds to metals.", "A label such as H1 counts that element's sites, in the structure's order.", "The formation energy is relative to N₂ molecules, H₂ molecules, fcc Cu, graphite and O₂ molecules.", "Our list of phases has no other structure of this formula, so none was compared.", "r²SCAN binds monovalent Cu in oxides too weakly against divalent Cu and the metal, by about 0.1 eV for each Cu atom in our test against measurement. So it makes Cu₂O unstable against CuO and Cu, though the real one is stable.", "Without a U, the gap in r²SCAN+rVV10 of a compound with moments on an open d shell can be several times too narrow.", "r²SCAN+rVV10 can choose the wrong magnetic order, or give one to a crystal that really has none."], "caution": "Some of these results are doubtful; see the notes after them.", "structure": {"cell": {"a": 9.912, "b": 5.032, "c": 15.077, "beta": 119.99}, "sites": [["N", "4e", 0.1225, 0.2271, 0.962], ["H", "4e", 0.0619, 0.0806, 0.8201], ["H", "4e", 0.2297, 0.0989, 0.2925], ["H", "4e", 0.2363, 0.5907, 0.263], ["H", "4e", 0.3899, 0.7292, 0.9305], ["H", "4e", 0.4176, 0.5865, 0.7542], ["H", "4e", 0.4617, 0.576, 0.6076], ["Cu", "2a", 0, 0, 0], ["C", "4e", 0.1323, 0.2267, 0.8778], ["C", "4e", 0.1784, 0.1014, 0.6219], ["C", "4e", 0.2043, 0.0925, 0.5368], ["C", "4e", 0.2282, 0.0928, 0.3638], ["C", "4e", 0.2568, 0.586, 0.1989], ["C", "4e", 0.3047, 0.5963, 0.0297], ["C", "4e", 0.3144, 0.5888, 0.9395], ["C", "4e", 0.358, 0.7293, 0.6927], ["C", "4e", 0.3837, 0.7216, 0.6108], ["O", "4e", 0.0813, 0.2213, 0.121]], "relaxed_in": "r²SCAN+rVV10", "before_relaxation": {"source": "a measured one from the Crystallography Open Database", "space_group": "P2_1/c", "cell": {"a": 10.213, "b": 5.075, "c": 15.325, "beta": 120.48}, "sites": [["N", "4e", 0.1207, 0.2178, 0.9609], ["H", "4e", 0.068, 0.0902, 0.8304], ["H", "4e", 0.2254, 0.0834, 0.3003], ["H", "4e", 0.2363, 0.5995, 0.239], ["H", "4e", 0.3734, 0.6703, 0.933], ["H", "4e", 0.402, 0.6142, 0.7315], ["H", "4e", 0.4445, 0.5902, 0.6015], ["Cu", "2a", 0, 0, 0], ["C", "4e", 0.1296, 0.216, 0.8775], ["C", "4e", 0.1786, 0.101, 0.6176], ["C", "4e", 0.2022, 0.101, 0.5337], ["C", "4e", 0.223, 0.107, 0.3635], ["C", "4e", 0.2552, 0.581, 0.1913], ["C", "4e", 0.2999, 0.581, 0.0261], ["C", "4e", 0.3066, 0.569, 0.9363], ["C", "4e", 0.3541, 0.74, 0.6848], ["C", "4e", 0.3778, 0.738, 0.6044], ["O", "4e", 0.0826, 0.2217, 0.1174]]}}, "values": {"formation_energy_eV_per_atom": -0.083, "energy_above_hull_meV_per_atom": 205, "cohesive_energy_eV_per_atom": 5.4, "band_gap_eV": 1.55, "gap_is_direct": false, "least_direct_gap_eV": 1.56, "density_g_per_cm3": 1.79, "volume_Å3_per_atom": 9.3, "magnetic_order": "ferromagnetic", "kind_of_order_is_decided_in_this_method": false, "net_moment_μB_per_formula_unit": 1.0, "covalent_groups_of_non_metals_per_formula_unit": {"C9H6NO": 2}, "dimensions_of_bonding": 0, "is_polar": false, "nearest_neighbours_Å": {"H–C": 1.08, "C–O": 1.31, "N–C": 1.32, "C–C": 1.38, "Cu–O": 1.94}, "neighbours": {"N": "2 C at 1.32 and 1.36 Å (120° apart) and 1 Cu at 1.95 Å", "H1, H2, H3, H4, H5 and H6": "1 C at 1.08 to 1.09 Å", "Cu": "2 O at 1.94 Å and 2 N at 1.95 Å [CuO₂N₂ square, angles 85 to 95°]", "C1": "1 H at 1.09 Å, 1 N at 1.32 Å and 1 C at 1.40 Å (N–C–C 122°)", "C2": "1 O at 1.31 Å and 2 C at 1.39 and 1.43 Å", "C3": "1 N at 1.36 Å and 2 C at 1.42 and 1.43 Å", "C4, C5, C7, C8 and C9": "1 H at 1.08 to 1.09 Å and 2 C at 1.38 to 1.41 Å (C–C–C 119 to 122°)", "C6": "3 C (2 at 1.41 and 1 at 1.42 Å)", "O": "1 C at 1.31 Å and 1 Cu at 1.94 Å (C–O–Cu 111°)"}, "lowest_mixture_of_other_formulas": [{"formula": "C", "share_of_atoms": 0.5}, {"formula": "NH3·H2O", "space_group": "Pbca", "share_of_atoms": 0.4, "formation_energy_eV_per_atom": -0.675}, {"formula": "CH4", "space_group": "I-43m", "share_of_atoms": 0.071, "formation_energy_eV_per_atom": -0.258, "structure_is_from": "the Materials Project"}, {"formula": "Cu", "share_of_atoms": 0.029}], "energy_above_that_mixture_meV_per_atom": 205}, "measured": ["Measured at 293 K: a = 10.213 Å, b = 5.075 Å, c = 15.325 Å and β = 120.48° (Ammor et al., European Journal of Solid State and Inorganic Chemistry 29, 445, 1992; COD 4030423). The relaxed volume is 4.8% smaller. In the measured cell, the relaxed fractional coordinates put every atom but H within 0.13 Å of its measured place, and every H within 0.38 Å. A measured place of H is often rough, above all where it was found with X-rays, which hardly see H and put it too near the atom that it is bonded to."], "notes_on_the_results": {"notes": ["DFT reaches this structure both by itself and after a learned potential has taken the relaxation's first steps. No distortion of lower symmetry was looked for, except any that an order of spins or orbitals brings, so the crystal may be unstable against one.", "The lowest orders that were compared lie within 1 meV per magnetic atom of each other, so in this method the crystal would order only below about 10 K, if at all, unless other pairs of spins couple more strongly.", "The strongest bonds, judged by their lengths, form separate CuC₁₈O₂N₂H₁₂ groups, and the shortest contact between those is H–O at 2.33 Å. Between atoms other than H it is N–C at 3.20 Å.", "The magnetic order is undecided, since the lowest states are too close to rank with confidence.", "The band gap runs from the top of the valence bands at a point near k = (0.2, 0.25, −0.4) in the minority spin to the bottom of the conduction bands at the zone-boundary point k = (0.5, 0, 0) in the other. The least direct gap within one spin lies at a point near k = (0, 0.23, 0). Here k is in the reciprocal axes of the conventional cell."]}, "run_times": {"relaxation_and_ground_state": ["The learned potential PET-MAD, first guess at the structure, which DFT may not use (70 atoms): 22 s on 4 vCPUs (Intel Xeon).", "r²SCAN+rVV10 single point, 11 runs: from 7 s (70 atoms, 12 k-points, spin-polarised, light settings) to 36 s (140 atoms, 6 k-points, spin-polarised, light settings) on 16 vCPUs, summing to 2.8 min.", "r²SCAN+rVV10 relaxation, 4 runs (70 atoms, spin-polarised): from 31 s (12 k-points, 10 steps) to 97 s (60 k-points, 2 steps) on 16 vCPUs, summing to 4.7 min.", "r²SCAN+rVV10 single point with band energies, 2 runs (70 atoms, 60 k-points, spin-polarised): 39 s (bands at 44 k-points) and 45 s (bands at 50 k-points) on 16 vCPUs (AMD EPYC).", "Together these used 2.4 vCPU-hours."]}}